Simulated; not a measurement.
{"formula": "Tl2Au2PuSe4", "space_group": "C2/m", "property": "magnetic ground state among collinear orders", "method": {"name": "r²SCAN+rVV10", "program": "dft", "known_error": "On compounds of Ce, Yb and the actinides in our tests, it told rightly whether a magnet has a net moment or is an antiferromagnet in 29 of 41, and gave moments to 30 of 43 that have no magnetic order."}, "notes": ["The moments are spins alone, and a site's is that within a sphere whose radius is about 0.4 of its atom's shortest bond.", "A label such as Se1 counts that element's sites, in the structure's order.", "The values with spin–orbit coupling rest on a further run, with no atom moved and the spins started along c. All the others leave it out. A small change in an actinide's spin doesn't show that the coupling matters little.", "A partly filled 5f shell has several states in r²SCAN, and a calculation can end in one that is up to 0.1 eV per atom above the lowest, with another gap and another ranking of the magnetic orders.", "The moments on plutonium are the spins alone, without the orbital moment, which opposes the spin and is usually as large or larger. The real moments on plutonium, and their order, may be quite different, or they may vanish. With five 5f electrons plutonium's real moment is about 1 μB at most, and with six it is zero, so a larger spin here doesn't mean a larger real moment.", "r²SCAN puts the filled 5f levels of plutonium too high and the empty ones too low, so the real gap may be much wider than r²SCAN's.", "With spin–orbit coupling a gap in r²SCAN+rVV10 is usually too narrow, so it needn't be nearer the real one than the gap without."], "caution": "Some of these results are doubtful; see the notes after them.", "values": {"magnetic_order": "antiferromagnetic", "kind_of_order_is_decided_in_this_method": true, "net_moment_μB_per_formula_unit": 0.0, "site_moments_μB": {"Au": [0.04, -0.04], "Pu": [4.37, -4.37], "Se1": [0.07, -0.07], "Se2": [0.08, -0.08]}, "with_spin_orbit": {"sizes_of_spin_moments_μB": {"Pu": 4.1}}, "without_it_on_the_same_k_points": {"sizes_of_spin_moments_μB": {"Pu": 4.37}}, "list_of_orders": [{"order": "the ground state's order (spins opposed in none of the Pu–Pu pairs at 4.15 Å, all at 7.67 Å and none at 7.99 Å)", "energy_meV_per_magnetic_atom": -7.5}, {"order": "spins opposed in none of the Pu–Pu pairs at 4.15 Å, all at 7.67 Å and all at 7.99 Å", "energy_meV_per_magnetic_atom": -5.4}, {"order": "spins opposed in none of the Pu–Pu pairs at 4.15 Å, none at 7.67 Å and all at 7.99 Å", "energy_meV_per_magnetic_atom": -2.9}, {"order": "parallel spins", "energy_meV_per_magnetic_atom": 0}, {"order": "spins opposed in all of the Pu–Pu pairs at 4.15 Å, half at 7.67 Å and all at 7.99 Å", "energy_meV_per_magnetic_atom": 5.6}]}, "structure": {"cell": {"a": 14.771, "b": 4.149, "c": 7.991, "beta": 109.57}, "sites": [["Tl", "4i", 0.135, 0, 0.5805], ["Au", "4i", 0.3239, 0, 0.0133], ["Pu", "2a", 0, 0, 0], ["Se", "4i", 0.1986, 0, 0.2126], ["Se", "4i", 0.4933, 0, 0.2442]], "relaxed_in": "r²SCAN+rVV10", "starting_structure": "a calculated one from the Alexandria database"}, "ground_state": {"method": "r²SCAN+rVV10", "program": "dft", "energy_above_hull_meV_per_atom": 67}, "notes_on_the_results": {"notes": ["By their coarse meshes of k-points, the list's energies can be several meV off.", "Spins are parallel out to 4.15 Å, and opposed in all of the Pu–Pu pairs at 7.67 Å and in none at 7.99 Å. The spins form alternating (100) layers, 7.0 Å apart.", "This is the lowest state found from six collinear starts. The list's distances and energies, per Pu, are from rougher runs with fewer k-points, on the structure relaxed from parallel spins. With the two compared states relaxed and with the full k-points, this state lies 7.3 meV per Pu below parallel spins. The list leaves out further states, from +8.4 up."]}}